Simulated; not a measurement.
{"material": "V on AlN(0001)", "family": "contacts to nitride semiconductors", "design": {"semiconductor": "AlN", "face": "(0001)", "contact": "V"}, "name": "V on AlN(0001)", "semiconductor": "AlN", "semiconductor_face": "(0001)", "contact": "V", "contact_structure": "bcc", "contact_space_group": "Im-3m", "spin": "none, so any magnetic order is left out", "terminating_element": null, "segregated_element": null, "method": "Periodic cells of alternating semiconductor and contact, each with two interfaces and its own orientation of the contact, which takes the strain. The learned potential PET-MAD chose each cell's endings and arrangement. Our DFT code then relaxed all but the semiconductor's middle in r²SCAN (PAW, 480 eV). A barrier joins r²SCAN's Fermi level to the bulk's HSE06 band edges through the electrostatic potential in that middle, with spin–orbit coupling in the valence edge. It is the named face's, and the interface energy is the mean of that face's and the opposite one's. The interface energy is against the bulk semiconductor and the strained contact, whose strain energy is the learned potential's, at the chemical potentials given, which are in the middle of any range that is left free, and against the pure element for any added atoms. That with no reservoir has each cell at the potentials that favour it least, of those that the two crystals allow. A relaxation has settled once its forces are under 0.12 eV/Å and the next step promises under 0.03 eV, or once they are under 0.35 eV/Å and two steps have gained under 0.03 eV.", "check_against_measurements": {"summary": "This method failed its comparison with measurements on such contacts. Against published electron barriers of 13 contacts on GaN and AlN, it was 1.16 eV off (root mean square), though studies of n-type and p-type layers differ by more than that among themselves. Within one study, the difference between two contacts was 1.00 eV off, which is worse than the 0.42 eV of predicting none. AlGaN₂, BN, most compounds and interface energies are unchecked. That comparison came before the search was made to favour stoichiometric faces, and a rerun of most of its cases was still worse than predicting none. The calculated gaps of GaN and AlN are 3.15 and 5.61 eV, against a measured 3.43 (Liu et al., MRS Proceedings) and 6.02 (Physical Review B 82, 075208, 2010). So these values are this method's, and aren't known to be a real contact's.", "properties": {}}, "notes": ["on this polar face the barrier is rough, as the potential's slope in the semiconductor's middle is followed in a straight line to the face", "every interface is clean and at 0 K; the search lets the outer 3 to 4 Å of each crystal mix, which for a reactive metal can take up most or all of the contact, as that may be only 11 Å thick", "the search is short and can miss the lowest arrangement, and the barriers have no image lowering or band bending", "the k-mesh is shifted to leave out the zone's centre, so states at a band's very edge aren't sampled; a negative barrier means that the Fermi level lies in the band, and its size is rough", "VASP supplied the band edges' small steps from the k-mesh to the true extrema, and the spin–orbit shift", "in choosing the cells, any more or less N than a stoichiometric face has was priced at whichever end of the semiconductor's range of chemical potentials favours it least", "the search could add or remove outer atoms, so the element that meets the contact needn't be the one that usually ends this face"], "electron_barrier_eV": 2.82, "hole_barrier_eV": 2.79, "hse06_band_gap_eV": 5.61, "interface_energy_J_per_m2": 2.21, "interface_energy_with_no_reservoir_J_per_m2": 2.33, "values_are": "means over the cells", "cells_without_a_result": 0, "barrier_standard_error_eV": 0.14, "barrier_standard_error_is": "from these cells' scatter", "chemical_potentials_against_the_elements_eV": {"Al": -1.63, "N": -1.63, "V": 0.0}, "cells": [{"contact_face": "(110)", "contact_strains_percent": [1.5, -4.8], "area_angstrom2": 66.8, "formula": "Al72N73V77", "electron_barrier_eV": 3.02, "hole_barrier_eV": 2.59, "interface_energy_J_per_m2": 2.02, "rough_electron_barrier_at_the_opposite_face_eV": 1.47, "k_mesh": [4, 4, 1], "largest_force_eV_per_angstrom": 0.111, "relaxation_settled": true, "thickest_mixed_layer_angstrom": 0.0, "contact_atoms": 77, "contact_atoms_over_3.6_angstrom_from_the_semiconductors": 51, "structure_from_the_learned_potential": {"lattice_angstrom": [[6.212, 0.0, 0.0], [0.0, 10.759, 0.0], [1.061, 4.152, 37.947]], "species": ["V", "V", "V", "V", "V", "V", "V", "V", "V", "V", "V", "V", "V", "V", "V", "V", "V", "V", "V", "V", "V", "V", "N", "N", "N", "N", "N", "N", "N", "N", "Al", "Al", "Al", "Al", "Al", "Al", "Al", "Al", "N", "N", "N", "N", "N", "N", "N", "N", "Al", "Al", "Al", "Al", "Al", "Al", "Al", "Al", "N", "N", "N", "N", "N", "N", "N", "N", "Al", "Al", "Al", "Al", "Al", "Al", "Al", "Al", "N", "N", "N", "N", "N", "N", "N", "N", "Al", "Al", "Al", "Al", "Al", "Al", "Al", "Al", "N", "N", "N", "N", "N", "N", "N", "N", "Al", "Al", "Al", "Al", "Al", "Al", "Al", "Al", "N", "N", "N", "N", "N", "N", "N", "N", "Al", "Al", "Al", "Al", "Al", "Al", "Al", "Al", "N", "N", "N", "N", "N", "N", "N", "N", "Al", "Al", "Al", "Al", "Al", "Al", "Al", "Al", "N", "N", "N", "N", "N", "N", "N", "N", "Al", "Al", "Al", "Al", "Al", "Al", "Al", "Al", "N", "N", "N", "N", "N", "N", "N", "N", "Al", "Al", "Al", "Al", "Al", "Al", "Al", "Al", "N", "V", "V", "V", "V", "V", "V", "V", "V", "V", "V", "V", "V", "V", "V", "V", "V", "V", "V", "V", "V", "V", "V", "V", "V", "V", "V", "V", "V", "V", "V", "V", "V", "V", "V", "V", "V", "V", "V", "V", "V", "V", "V", "V", "V", "V", "V", "V", "V", "V", "V", "V", "V", "V", "V", "V"], "cartesian_positions_angstrom": [[0.572, 6.807, -14.377], [6.209, 3.85, -14.344], [4.496, 5.802, -14.35], [2.262, 4.872, -14.33], [3.98, 2.875, -14.312], [2.857, 7.785, -14.316], [5.124, 8.749, -14.298], [1.223, 9.747, -14.292], [5.734, 0.927, -14.274], [1.786, 1.878, -14.259], [3.482, 10.687, -14.228], [0.944, 8.269, -12.277], [1.958, 3.362, -12.277], [5.985, 2.539, -12.254], [4.815, 7.324, -12.234], [5.581, 10.26, -12.179], [4.159, 4.291, -12.189], [2.546, 6.217, -12.198], [3.878, 1.339, -12.143], [0.183, 5.385, -12.135], [3.189, 9.257, -11.971], [1.555, 0.555, -11.982], [4.611, 2.681, -10.428], [3.082, 0.026, -10.376], [1.462, 2.642, -10.37], [1.647, 8.062, -10.326], [3.155, 5.335, -10.333], [4.664, 8.123, -10.333], [0.006, 10.735, -10.262], [0.019, 5.387, -10.17], [0.043, 7.198, -9.696], [1.566, 4.469, -9.684], [3.042, 1.82, -9.672], [6.152, 1.766, -9.658], [1.544, 9.832, -9.646], [3.164, 7.149, -9.661], [4.652, 9.878, -9.623], [4.691, 4.479, -9.622], [3.092, 1.797, -7.818], [0.01, 7.195, -7.814], [1.569, 4.469, -7.808], [6.191, 1.792, -7.8], [1.56, 9.863, -7.791], [3.121, 7.162, -7.799], [4.646, 9.872, -7.782], [4.659, 4.465, -7.776], [0.012, 5.385, -7.187], [1.564, 8.065, -7.165], [1.536, 2.692, -7.163], [-0.001, -0.001, -7.159], [4.668, 8.066, -7.16], [3.108, 5.37, -7.158], [3.097, 0.006, -7.154], [4.646, 2.684, -7.148], [-0.0, -0.002, -5.289], [3.104, 0.004, -5.285], [1.547, 2.687, -5.291], [6.215, 5.381, -5.304], [4.652, 2.684, -5.282], [3.106, 5.378, -5.286], [1.559, 8.068, -5.291], [4.662, 8.069, -5.288], [4.658, 9.862, -4.665], [1.552, 9.86, -4.665], [6.208, 1.791, -4.664], [4.662, 4.484, -4.669], [3.099, 1.794, -4.66], [1.551, 4.484, -4.668], [6.216, 7.172, -4.669], [3.109, 7.171, -4.665], [4.659, 9.863, -2.781], [1.553, 9.863, -2.781], [6.212, 1.793, -2.781], [4.659, 4.483, -2.781], [3.106, 1.793, -2.781], [1.553, 4.483, -2.781], [6.212, 7.173, -2.781], [3.106, 7.173, -2.781], [0.0, 0.0, -2.193], [3.106, 0.0, -2.193], [1.553, 2.69, -2.193], [6.212, 5.38, -2.193], [4.659, 2.69, -2.193], [3.106, 5.38, -2.193], [1.553, 8.069, -2.193], [4.659, 8.069, -2.193], [0.0, 0.0, -0.294], [3.106, 0.0, -0.294], [1.553, 2.69, -0.294], [6.212, 5.38, -0.294], [4.659, 2.69, -0.294], [3.106, 5.38, -0.294], [1.553, 8.069, -0.294], [4.659, 8.069, -0.294], [4.659, 9.863, 0.294], [1.553, 9.863, 0.294], [6.212, 1.793, 0.294], [4.659, 4.483, 0.294], [3.106, 1.793, 0.294], [1.553, 4.483, 0.294], [6.212, 7.173, 0.294], [3.106, 7.173, 0.294], [4.659, 9.863, 2.193], [1.553, 9.863, 2.193], [6.212, 1.793, 2.193], [4.659, 4.483, 2.193], [3.106, 1.793, 2.193], [1.553, 4.483, 2.193], [6.212, 7.173, 2.193], [3.106, 7.173, 2.193], [0.0, 0.0, 2.781], [3.106, 0.0, 2.781], [1.553, 2.69, 2.781], [6.212, 5.38, 2.781], [4.659, 2.69, 2.781], [3.106, 5.38, 2.781], [1.553, 8.069, 2.781], [4.659, 8.069, 2.781], [-0.0, 0.001, 4.693], [3.11, -0.001, 4.693], [1.554, 2.686, 4.691], [6.208, 5.379, 4.686], [4.655, 2.688, 4.684], [3.105, 5.382, 4.682], [1.557, 8.072, 4.687], [4.659, 8.074, 4.684], [4.661, 9.861, 5.272], [1.555, 9.864, 5.265], [6.206, 1.797, 5.261], [4.652, 4.48, 5.258], [3.108, 1.79, 5.269], [1.553, 4.485, 5.256], [6.212, 7.177, 5.255], [3.111, 7.174, 5.262], [0.002, 7.179, 7.159], [1.552, 4.485, 7.164], [4.644, 4.476, 7.168], [3.12, 7.173, 7.173], [6.199, 1.806, 7.176], [1.558, 9.87, 7.183], [3.109, 1.786, 7.197], [4.668, 9.861, 7.203], [6.199, 5.382, 7.706], [1.548, 2.694, 7.725], [0.01, 0.018, 7.737], [1.561, 8.065, 7.734], [3.1, 5.383, 7.745], [4.652, 2.699, 7.759], [4.669, 8.058, 7.759], [3.11, 10.751, 7.756], [6.179, 5.378, 9.595], [1.561, 8.065, 9.63], [1.541, 2.692, 9.638], [0.022, 0.054, 9.673], [3.081, 5.381, 9.669], [3.121, 10.737, 9.707], [4.679, 8.056, 9.705], [4.647, 2.699, 9.729], [0.011, 1.843, 10.251], [1.501, 4.499, 10.207], [4.714, 9.858, 10.211], [0.032, 7.142, 10.26], [1.545, 9.844, 10.259], [3.081, 1.786, 10.26], [4.64, 4.515, 10.283], [3.088, 7.168, 10.338], [6.239, 2.065, 12.288], [3.326, 10.519, 12.424], [5.12, 8.391, 12.546], [4.318, 2.672, 12.534], [5.799, 0.217, 12.563], [2.724, 4.708, 12.651], [1.949, 1.802, 12.748], [0.423, 3.923, 12.764], [0.911, 6.504, 12.86], [4.865, 5.709, 12.839], [1.269, 9.183, 12.848], [3.07, 7.496, 13.03], [3.892, 1.144, 14.71], [2.288, 3.104, 14.795], [4.568, 4.066, 14.838], [1.614, 0.176, 14.795], [6.162, 2.099, 14.661], [5.542, 9.974, 14.804], [3.307, 9.032, 14.906], [5.059, 7.034, 14.965], [0.596, 5.059, 14.954], [1.08, 8.019, 14.999], [2.869, 6.02, 15.006], [1.934, 1.638, 16.976], [4.232, 2.597, 16.981], [2.554, 4.531, 17.08], [0.273, 3.564, 17.021], [4.797, 5.533, 17.115], [3.078, 7.516, 17.133], [0.83, 6.52, 17.119], [5.307, 8.519, 17.073], [3.606, 10.468, 17.018], [1.352, 9.493, 17.07], [5.874, 0.684, 16.972], [2.241, 3.098, 19.233], [4.511, 4.069, 19.256], [2.812, 6.027, 19.286], [0.553, 5.05, 19.272], [5.051, 7.022, 19.279], [3.339, 8.986, 19.25], [1.089, 8.0, 19.267], [5.592, 9.972, 19.225], [3.918, 1.16, 19.204], [1.644, 0.188, 19.208], [6.183, 2.131, 19.21], [2.539, 4.575, 21.476], [4.794, 5.548, 21.468], [3.071, 7.512, 21.454], [0.823, 6.519, 21.452], [5.316, 8.492, 21.43], [3.615, 10.459, 21.418], [1.349, 9.474, 21.414], [5.88, 0.681, 21.417], [4.215, 2.633, 21.455], [1.952, 1.653, 21.407], [0.277, 3.592, 21.456]]}, "structure_relaxed_in_r2scan": {"lattice_angstrom": [[6.212, 0.0, 0.0], [0.0, 10.759, 0.0], [1.019, 4.148, 37.946]], "species": ["V", "V", "V", "V", "V", "V", "V", "V", "V", "V", "V", "V", "V", "V", "V", "V", "V", "V", "V", "V", "V", "V", "N", "N", "N", "N", "N", "N", "N", "N", "Al", "Al", "Al", "Al", "Al", "Al", "Al", "Al", "N", "N", "N", "N", "N", "N", "N", "N", "Al", "Al", "Al", "Al", "Al", "Al", "Al", "Al", "N", "N", "N", "N", "N", "N", "N", "N", "Al", "Al", "Al", "Al", "Al", "Al", "Al", "Al", "N", "N", "N", "N", "N", "N", "N", "N", "Al", "Al", "Al", "Al", "Al", "Al", "Al", "Al", "N", "N", "N", "N", "N", "N", "N", "N", "Al", "Al", "Al", "Al", "Al", "Al", "Al", "Al", "N", "N", "N", "N", "N", "N", "N", "N", "Al", "Al", "Al", "Al", "Al", "Al", "Al", "Al", "N", "N", "N", "N", "N", "N", "N", "N", "Al", "Al", "Al", "Al", "Al", "Al", "Al", "Al", "N", "N", "N", "N", "N", "N", "N", "N", "Al", "Al", "Al", "Al", "Al", "Al", "Al", "Al", "N", "N", "N", "N", "N", "N", "N", "N", "Al", "Al", "Al", "Al", "Al", "Al", "Al", "Al", "N", "V", "V", "V", "V", "V", "V", "V", "V", "V", "V", "V", "V", "V", "V", "V", "V", "V", "V", "V", "V", "V", "V", "V", "V", "V", "V", "V", "V", "V", "V", "V", "V", "V", "V", "V", "V", "V", "V", "V", "V", "V", "V", "V", "V", "V", "V", "V", "V", "V", "V", "V", "V", "V", "V", "V"], "cartesian_positions_angstrom": [[0.595, 6.798, -14.371], [6.235, 3.832, -14.3], [4.536, 5.799, -14.326], [2.294, 4.842, -14.33], [4.006, 2.852, -14.297], [2.909, 7.746, -14.314], [5.171, 8.731, -14.318], [1.261, 9.714, -14.284], [5.779, 0.923, -14.262], [1.842, 1.854, -14.239], [3.534, 10.656, -14.238], [0.977, 8.197, -12.279], [1.94, 3.368, -12.262], [6.015, 2.499, -12.288], [4.876, 7.341, -12.224], [5.671, 10.194, -12.174], [4.135, 4.264, -12.158], [2.565, 6.156, -12.217], [3.92, 1.267, -12.144], [0.204, 5.384, -12.072], [3.257, 9.261, -11.975], [1.618, 0.477, -12.034], [4.632, 2.683, -10.398], [3.055, 0.032, -10.344], [1.481, 2.664, -10.313], [1.633, 8.078, -10.251], [3.178, 5.355, -10.291], [4.636, 8.112, -10.281], [0.001, 10.742, -10.234], [0.006, 5.377, -10.124], [0.031, 7.207, -9.72], [1.579, 4.48, -9.701], [3.05, 1.824, -9.683], [6.166, 1.774, -9.662], [1.537, 9.836, -9.647], [3.147, 7.154, -9.651], [4.635, 9.888, -9.647], [4.692, 4.466, -9.602], [3.097, 1.798, -7.792], [0.004, 7.195, -7.786], [1.574, 4.477, -7.78], [6.195, 1.795, -7.772], [1.554, 9.869, -7.758], [3.116, 7.163, -7.758], [4.64, 9.874, -7.766], [4.66, 4.462, -7.735], [0.016, 5.391, -7.202], [1.558, 8.067, -7.176], [1.542, 2.698, -7.177], [-0.006, 0.0, -7.172], [4.665, 8.07, -7.174], [3.109, 5.374, -7.16], [3.095, 0.009, -7.162], [4.649, 2.681, -7.151], [-0.003, 0.001, -5.278], [3.103, 0.007, -5.273], [1.549, 2.69, -5.281], [6.216, 5.383, -5.291], [4.654, 2.686, -5.266], [3.107, 5.38, -5.268], [1.555, 8.072, -5.277], [4.66, 8.074, -5.276], [4.657, 9.864, -4.675], [1.551, 9.862, -4.677], [6.21, 1.792, -4.674], [4.664, 4.486, -4.68], [3.1, 1.796, -4.669], [1.551, 4.486, -4.678], [6.214, 7.173, -4.68], [3.108, 7.175, -4.677], [4.659, 9.863, -2.781], [1.553, 9.863, -2.781], [6.212, 1.793, -2.781], [4.659, 4.483, -2.781], [3.106, 1.793, -2.781], [1.553, 4.483, -2.781], [6.212, 7.173, -2.781], [3.106, 7.173, -2.781], [0.0, 0.0, -2.193], [3.106, 0.0, -2.193], [1.553, 2.69, -2.193], [6.212, 5.38, -2.193], [4.659, 2.69, -2.193], [3.106, 5.38, -2.193], [1.553, 8.069, -2.193], [4.659, 8.069, -2.193], [0.0, 0.0, -0.294], [3.106, 0.0, -0.294], [1.553, 2.69, -0.294], [6.212, 5.38, -0.294], [4.659, 2.69, -0.294], [3.106, 5.38, -0.294], [1.553, 8.069, -0.294], [4.659, 8.069, -0.294], [4.659, 9.863, 0.294], [1.553, 9.863, 0.294], [6.212, 1.793, 0.294], [4.659, 4.483, 0.294], [3.106, 1.793, 0.294], [1.553, 4.483, 0.294], [6.212, 7.173, 0.294], [3.106, 7.173, 0.294], [4.659, 9.863, 2.193], [1.553, 9.863, 2.193], [6.212, 1.793, 2.193], [4.659, 4.483, 2.193], [3.106, 1.793, 2.193], [1.553, 4.483, 2.193], [6.212, 7.173, 2.193], [3.106, 7.173, 2.193], [0.0, 0.0, 2.781], [3.106, 0.0, 2.781], [1.553, 2.69, 2.781], [6.212, 5.38, 2.781], [4.659, 2.69, 2.781], [3.106, 5.38, 2.781], [1.553, 8.069, 2.781], [4.659, 8.069, 2.781], [0.001, 0.005, 4.677], [3.107, 0.004, 4.678], [1.553, 2.693, 4.678], [6.21, 5.382, 4.676], [4.657, 2.693, 4.676], [3.104, 5.383, 4.675], [1.554, 8.075, 4.675], [4.659, 8.074, 4.674], [4.661, 9.865, 5.277], [1.553, 9.867, 5.278], [6.21, 1.799, 5.277], [4.656, 4.485, 5.276], [3.106, 1.796, 5.279], [1.552, 4.487, 5.277], [6.212, 7.178, 5.273], [3.107, 7.177, 5.274], [0.002, 7.18, 7.164], [1.549, 4.488, 7.172], [4.651, 4.484, 7.171], [3.108, 7.178, 7.166], [6.207, 1.804, 7.174], [1.554, 9.871, 7.176], [3.107, 1.796, 7.18], [4.667, 9.867, 7.175], [6.203, 5.389, 7.763], [1.553, 2.696, 7.771], [0.003, 0.014, 7.771], [1.556, 8.073, 7.773], [3.102, 5.389, 7.772], [4.654, 2.698, 7.78], [4.661, 8.07, 7.772], [3.112, 10.758, 7.772], [6.187, 5.393, 9.653], [1.556, 8.08, 9.662], [1.552, 2.696, 9.67], [0.012, 0.045, 9.678], [3.094, 5.392, 9.668], [3.127, 10.754, 9.671], [4.662, 8.072, 9.667], [4.66, 2.696, 9.699], [0.01, 1.832, 10.27], [1.533, 4.512, 10.293], [4.691, 9.854, 10.292], [-0.0, 7.192, 10.307], [1.561, 9.882, 10.297], [3.108, 1.779, 10.312], [4.635, 4.493, 10.31], [3.104, 7.183, 10.353], [6.239, 2.041, 12.313], [3.375, 10.454, 12.698], [5.154, 8.399, 12.781], [4.323, 2.577, 12.753], [5.849, 0.191, 12.679], [2.755, 4.566, 12.834], [1.929, 1.734, 12.837], [0.41, 3.886, 12.832], [0.9, 6.437, 12.912], [4.857, 5.678, 12.898], [1.293, 9.113, 12.894], [3.062, 7.434, 13.12], [3.884, 1.092, 14.824], [2.312, 3.044, 14.895], [4.582, 4.021, 14.96], [1.606, 0.128, 14.909], [6.171, 2.062, 14.819], [5.539, 9.904, 14.932], [3.296, 8.981, 15.032], [5.077, 7.012, 15.056], [0.618, 5.02, 15.04], [1.07, 7.927, 15.065], [2.866, 5.961, 15.1], [1.923, 1.611, 17.072], [4.249, 2.544, 17.074], [2.586, 4.483, 17.137], [0.295, 3.531, 17.103], [4.807, 5.488, 17.199], [3.071, 7.478, 17.236], [0.83, 6.471, 17.151], [5.307, 8.476, 17.113], [3.583, 10.431, 17.073], [1.348, 9.458, 17.159], [5.879, 0.642, 17.059], [2.254, 3.068, 19.291], [4.524, 4.05, 19.325], [2.824, 5.997, 19.35], [0.558, 5.032, 19.323], [5.06, 6.997, 19.322], [3.343, 8.95, 19.306], [1.094, 7.97, 19.334], [5.595, 9.939, 19.265], [3.916, 1.116, 19.259], [1.638, 0.164, 19.274], [6.18, 2.112, 19.25], [2.552, 4.548, 21.53], [4.798, 5.531, 21.526], [3.074, 7.482, 21.526], [0.821, 6.49, 21.505], [5.317, 8.471, 21.458], [3.605, 10.432, 21.438], [1.334, 9.443, 21.501], [5.877, 0.651, 21.449], [4.227, 2.606, 21.498], [1.961, 1.642, 21.423], [0.282, 3.592, 21.49]]}}, {"contact_face": "(110)", "contact_strains_percent": [6.3, 4.2], "area_angstrom2": 41.8, "formula": "Al45N45V42", "electron_barrier_eV": 2.99, "hole_barrier_eV": 2.62, "interface_energy_J_per_m2": 2.31, "rough_electron_barrier_at_the_opposite_face_eV": 1.4, "k_mesh": [6, 4, 1], "largest_force_eV_per_angstrom": 0.084, "relaxation_settled": true, "thickest_mixed_layer_angstrom": 0.0, "contact_atoms": 42, "contact_atoms_over_3.6_angstrom_from_the_semiconductors": 30, "structure_from_the_learned_potential": {"lattice_angstrom": [[0.0, 5.38, 0.0], [-7.765, -2.69, 0.0], [0.401, 1.015, 36.629]], "species": ["V", "V", "V", "V", "V", "V", "V", "V", "V", "V", "V", "V", "N", "N", "N", "N", "N", "Al", "Al", "Al", "Al", "Al", "N", "N", "N", "N", "N", "Al", "Al", "Al", "Al", "Al", "N", "N", "N", "N", "N", "Al", "Al", "Al", "Al", "Al", "N", "N", "N", "N", "N", "Al", "Al", "Al", "Al", "Al", "N", "N", "N", "N", "N", "Al", "Al", "Al", "Al", "Al", "N", "N", "N", "N", "N", "Al", "Al", "Al", "Al", "Al", "N", "N", "N", "N", "N", "Al", "Al", "Al", "Al", "Al", "N", "N", "N", "N", "N", "Al", "Al", "Al", "Al", "Al", "N", "N", "N", "N", "N", "Al", "Al", "Al", "Al", "Al", "V", "V", "V", "V", "V", "V", "V", "V", "V", "V", "V", "V", "V", "V", "V", "V", "V", "V", "V", "V", "V", "V", "V", "V", "V", "V", "V", "V", "V", "V"], "cartesian_positions_angstrom": [[-2.626, 0.637, -14.089], [-0.063, 4.231, -14.046], [0.0, 1.481, -14.054], [-5.226, 2.37, -14.043], [-2.644, 3.328, -14.036], [-5.203, -0.33, -14.016], [-6.487, 0.489, -12.183], [-3.829, -1.292, -12.176], [-1.388, 2.449, -12.147], [-1.304, -0.084, -12.126], [-3.944, 1.433, -12.134], [-6.412, -2.185, -12.004], [-3.095, 0.011, -10.434], [-4.663, 2.712, -10.422], [-0.008, 5.367, -10.33], [-6.22, -0.029, -10.252], [-1.54, 2.685, -10.181], [-4.655, -0.879, -9.678], [-6.22, 1.774, -9.664], [-3.091, 1.802, -9.662], [-0.006, 1.772, -9.641], [-1.552, 4.465, -9.63], [-4.647, -0.901, -7.813], [-6.206, 1.797, -7.806], [-3.121, 1.786, -7.803], [-1.559, 4.494, -7.779], [-7.76, -0.906, -7.772], [-6.207, -0.003, -7.17], [-1.555, 2.685, -7.168], [-4.66, 2.691, -7.164], [-3.111, 0.001, -7.153], [-7.762, -2.691, -7.152], [-6.208, 0.0, -5.292], [-3.109, 0.0, -5.283], [-4.66, 2.691, -5.29], [0.002, -0.005, -5.28], [-1.557, 2.688, -5.29], [0.0, 1.793, -4.669], [-4.66, -0.897, -4.663], [-6.21, 1.791, -4.664], [-1.554, 4.481, -4.665], [-3.107, 1.794, -4.664], [0.0, 1.793, -2.781], [-4.659, -0.897, -2.781], [-6.212, 1.793, -2.781], [-1.553, 4.483, -2.781], [-3.106, 1.793, -2.781], [-6.212, 0.0, -2.193], [-3.106, 0.0, -2.193], [-4.659, 2.69, -2.193], [0.0, 0.0, -2.193], [-1.553, 2.69, -2.193], [-6.212, 0.0, -0.294], [-3.106, 0.0, -0.294], [-4.659, 2.69, -0.294], [0.0, 0.0, -0.294], [-1.553, 2.69, -0.294], [0.0, 1.793, 0.294], [-4.659, -0.897, 0.294], [-6.212, 1.793, 0.294], [-1.553, 4.483, 0.294], [-3.106, 1.793, 0.294], [0.0, 1.793, 2.193], [-4.659, -0.897, 2.193], [-6.212, 1.793, 2.193], [-1.553, 4.483, 2.193], [-3.106, 1.793, 2.193], [-6.212, 0.0, 2.781], [-3.106, 0.0, 2.781], [-4.659, 2.69, 2.781], [0.0, 0.0, 2.781], [-1.553, 2.69, 2.781], [-6.211, 0.001, 4.686], [-3.108, 0.001, 4.686], [-4.659, 2.689, 4.691], [0.001, 0.0, 4.688], [-1.554, 2.691, 4.687], [0.001, 1.795, 5.262], [-4.66, -0.896, 5.265], [-6.213, 1.792, 5.267], [-1.555, 4.486, 5.262], [-3.104, 1.792, 5.266], [0.004, 1.8, 7.171], [-1.559, 4.49, 7.172], [-4.66, -0.9, 7.178], [-3.097, 1.791, 7.183], [-6.215, 1.791, 7.185], [-0.008, 0.01, 7.74], [-1.543, 2.701, 7.739], [-4.655, 2.684, 7.74], [-3.113, -0.003, 7.746], [-6.21, -0.004, 7.753], [-0.02, 0.022, 9.651], [-4.649, 2.664, 9.652], [-1.538, 2.717, 9.656], [-3.131, -0.012, 9.677], [-6.206, -0.009, 9.68], [-3.073, 1.781, 10.23], [-6.231, 1.806, 10.256], [-1.572, 4.507, 10.273], [-4.667, -0.944, 10.277], [-0.002, 1.816, 10.279], [-3.379, -0.023, 12.569], [-3.78, 2.697, 12.676], [-6.148, -0.95, 12.685], [-0.767, 0.523, 12.671], [-0.994, 3.255, 12.695], [-6.179, 1.694, 12.992], [-2.254, 4.319, 14.578], [-2.252, 1.63, 14.599], [-4.792, 3.472, 14.608], [-7.432, -0.18, 14.625], [-4.777, 0.756, 14.632], [-7.456, 2.537, 14.674], [-3.515, -0.143, 16.616], [-0.961, 0.734, 16.632], [-6.108, -1.042, 16.638], [-3.523, 2.537, 16.639], [-0.973, 3.408, 16.634], [-6.115, 1.635, 16.64], [-2.234, 4.322, 18.605], [-7.41, 2.522, 18.592], [-4.828, 3.425, 18.6], [-2.237, 1.634, 18.612], [-7.413, -0.155, 18.593], [-4.829, 0.739, 18.6], [-0.937, 3.43, 20.582], [-6.123, 1.622, 20.596], [-3.538, 2.522, 20.56], [-0.92, 0.744, 20.571], [-6.118, -1.064, 20.577], [-3.539, -0.163, 20.583]]}, "structure_relaxed_in_r2scan": {"lattice_angstrom": [[0.0, 5.38, 0.0], [-7.765, -2.69, 0.0], [0.342, 0.883, 36.528]], "species": ["V", "V", "V", "V", "V", "V", "V", "V", "V", "V", "V", "V", "N", "N", "N", "N", "N", "Al", "Al", "Al", "Al", "Al", "N", "N", "N", "N", "N", "Al", "Al", "Al", "Al", "Al", "N", "N", "N", "N", "N", "Al", "Al", "Al", "Al", "Al", "N", "N", "N", "N", "N", "Al", "Al", "Al", "Al", "Al", "N", "N", "N", "N", "N", "Al", "Al", "Al", "Al", "Al", "N", "N", "N", "N", "N", "Al", "Al", "Al", "Al", "Al", "N", "N", "N", "N", "N", "Al", "Al", "Al", "Al", "Al", "N", "N", "N", "N", "N", "Al", "Al", "Al", "Al", "Al", "N", "N", "N", "N", "N", "Al", "Al", "Al", "Al", "Al", "V", "V", "V", "V", "V", "V", "V", "V", "V", "V", "V", "V", "V", "V", "V", "V", "V", "V", "V", "V", "V", "V", "V", "V", "V", "V", "V", "V", "V", "V"], "cartesian_positions_angstrom": [[-2.622, 0.711, -14.107], [-0.055, 4.303, -14.011], [0.011, 1.576, -13.981], [-5.231, 2.441, -14.028], [-2.647, 3.415, -14.058], [-5.176, -0.252, -13.99], [-6.536, 0.513, -12.221], [-3.798, -1.22, -12.159], [-1.525, 2.451, -12.084], [-1.19, 0.04, -12.127], [-3.891, 1.55, -12.164], [-6.339, -2.173, -11.972], [-3.115, -0.002, -10.371], [-4.656, 2.722, -10.386], [-0.009, 5.37, -10.3], [-6.23, -0.038, -10.238], [-1.53, 2.688, -10.123], [-4.665, -0.88, -9.663], [-6.212, 1.76, -9.685], [-3.096, 1.798, -9.667], [0.004, 1.771, -9.635], [-1.564, 4.474, -9.637], [-4.653, -0.904, -7.775], [-6.208, 1.792, -7.788], [-3.125, 1.783, -7.775], [-1.559, 4.495, -7.754], [-7.759, -0.911, -7.741], [-6.21, -0.004, -7.174], [-1.557, 2.683, -7.184], [-4.664, 2.686, -7.167], [-3.111, -0.001, -7.157], [-7.761, -2.696, -7.16], [-6.209, 0.0, -5.279], [-3.109, -0.001, -5.27], [-4.662, 2.689, -5.277], [0.002, -0.007, -5.27], [-1.557, 2.687, -5.284], [-0.001, 1.792, -4.68], [-4.661, -0.898, -4.672], [-6.211, 1.79, -4.671], [-1.554, 4.478, -4.675], [-3.107, 1.793, -4.674], [0.0, 1.793, -2.781], [-4.659, -0.897, -2.781], [-6.212, 1.793, -2.781], [-1.553, 4.483, -2.781], [-3.106, 1.793, -2.781], [-6.212, 0.0, -2.193], [-3.106, 0.0, -2.193], [-4.659, 2.69, -2.193], [0.0, 0.0, -2.193], [-1.553, 2.69, -2.193], [-6.212, 0.0, -0.294], [-3.106, 0.0, -0.294], [-4.659, 2.69, -0.294], [0.0, 0.0, -0.294], [-1.553, 2.69, -0.294], [0.0, 1.793, 0.294], [-4.659, -0.897, 0.294], [-6.212, 1.793, 0.294], [-1.553, 4.483, 0.294], [-3.106, 1.793, 0.294], [0.0, 1.793, 2.193], [-4.659, -0.897, 2.193], [-6.212, 1.793, 2.193], [-1.553, 4.483, 2.193], [-3.106, 1.793, 2.193], [-6.212, 0.0, 2.781], [-3.106, 0.0, 2.781], [-4.659, 2.69, 2.781], [0.0, 0.0, 2.781], [-1.553, 2.69, 2.781], [-6.198, 0.006, 4.676], [-3.095, 0.005, 4.676], [-4.646, 2.694, 4.679], [0.013, 0.005, 4.678], [-1.539, 2.695, 4.675], [0.015, 1.801, 5.274], [-4.647, -0.891, 5.275], [-6.198, 1.797, 5.278], [-1.541, 4.489, 5.271], [-3.089, 1.799, 5.272], [0.027, 1.809, 7.169], [-1.532, 4.496, 7.165], [-4.637, -0.888, 7.172], [-3.07, 1.802, 7.169], [-6.185, 1.799, 7.178], [0.022, 0.015, 7.76], [-1.52, 2.709, 7.767], [-4.623, 2.695, 7.76], [-3.084, 0.01, 7.764], [-6.186, 0.007, 7.782], [0.03, 0.025, 9.649], [-4.595, 2.687, 9.652], [-1.502, 2.724, 9.673], [-3.082, 0.012, 9.665], [-6.171, 0.013, 9.696], [-3.03, 1.797, 10.293], [-6.161, 1.839, 10.299], [-1.526, 4.523, 10.308], [-4.618, -0.916, 10.296], [0.035, 1.814, 10.304], [-3.475, -0.076, 12.756], [-4.01, 2.607, 12.761], [-6.229, -1.026, 12.791], [-0.875, 0.567, 12.781], [-1.296, 3.172, 12.794], [-6.464, 1.672, 13.032], [-2.427, 4.296, 14.664], [-2.41, 1.621, 14.664], [-4.993, 3.446, 14.715], [-7.576, -0.175, 14.719], [-4.943, 0.738, 14.716], [-7.596, 2.537, 14.76], [-3.654, -0.152, 16.662], [-1.094, 0.731, 16.67], [-6.246, -1.046, 16.707], [-3.666, 2.504, 16.661], [-1.113, 3.389, 16.664], [-6.255, 1.602, 16.693], [-2.32, 4.286, 18.591], [-7.522, 2.497, 18.599], [-4.924, 3.389, 18.606], [-2.332, 1.604, 18.606], [-7.522, -0.185, 18.606], [-4.924, 0.705, 18.615], [-0.991, 3.373, 20.542], [-6.192, 1.568, 20.555], [-3.616, 2.49, 20.506], [-0.969, 0.698, 20.536], [-6.182, -1.104, 20.541], [-3.614, -0.202, 20.519]]}}, {"contact_face": "(110)", "contact_strains_percent": [6.3, -6.2], "area_angstrom2": 50.1, "formula": "Al54N55V56", "electron_barrier_eV": 2.86, "hole_barrier_eV": 2.75, "interface_energy_J_per_m2": 1.97, "rough_electron_barrier_at_the_opposite_face_eV": 1.59, "k_mesh": [6, 4, 1], "largest_force_eV_per_angstrom": 0.093, "relaxation_settled": true, "thickest_mixed_layer_angstrom": 0.0, "contact_atoms": 56, "contact_atoms_over_3.6_angstrom_from_the_semiconductors": 37, "structure_from_the_learned_potential": {"lattice_angstrom": [[0.0, 5.38, 0.0], [-9.318, 0.0, 0.0], [-3.513, 1.486, 37.69]], "species": ["V", "V", "V", "V", "V", "V", "V", "V", "V", "V", "V", "V", "V", "V", "V", "V", "N", "N", "N", "N", "N", "N", "Al", "Al", "Al", "Al", "Al", "Al", "N", "N", "N", "N", "N", "N", "Al", "Al", "Al", "Al", "Al", "Al", "N", "N", "N", "N", "N", "N", "Al", "Al", "Al", "Al", "Al", "Al", "N", "N", "N", "N", "N", "N", "Al", "Al", "Al", "Al", "Al", "Al", "N", "N", "N", "N", "N", "N", "Al", "Al", "Al", "Al", "Al", "Al", "N", "N", "N", "N", "N", "N", "Al", "Al", "Al", "Al", "Al", "Al", "N", "N", "N", "N", "N", "N", "Al", "Al", "Al", "Al", "Al", "Al", "N", "N", "N", "N", "N", "N", "Al", "Al", "Al", "Al", "Al", "Al", "N", "N", "N", "N", "N", "N", "Al", "Al", "Al", "Al", "Al", "Al", "N", "V", "V", "V", "V", "V", "V", "V", "V", "V", "V", "V", "V", "V", "V", "V", "V", "V", "V", "V", "V", "V", "V", "V", "V", "V", "V", "V", "V", "V", "V", "V", "V", "V", "V", "V", "V", "V", "V", "V", "V"], "cartesian_positions_angstrom": [[-6.68, 3.903, -14.327], [-6.674, 1.204, -14.321], [-4.331, 4.505, -14.297], [-9.026, 3.224, -14.276], [-4.341, 1.849, -14.254], [-9.001, 0.531, -14.268], [-2.004, 5.146, -14.223], [-2.022, 2.476, -14.22], [-5.575, 0.181, -12.259], [-5.448, 2.843, -12.256], [-3.205, 0.6, -12.208], [-7.901, 5.082, -12.218], [-0.768, 4.099, -12.186], [-7.834, 2.359, -12.139], [-0.866, 1.455, -12.122], [-3.086, 3.38, -11.981], [-0.016, 0.004, -10.437], [-1.546, 2.719, -10.402], [-4.621, 2.691, -10.336], [-6.254, 5.357, -10.311], [-3.122, 5.363, -10.254], [-7.742, 2.672, -10.18], [-4.69, 4.475, -9.672], [-6.187, 1.766, -9.671], [-1.558, 4.509, -9.662], [-3.102, 1.787, -9.654], [-9.299, 1.8, -9.654], [-7.77, 4.46, -9.629], [-1.546, 4.481, -7.805], [-3.094, 1.799, -7.8], [-0.013, 1.782, -7.8], [-4.666, 4.479, -7.797], [-6.194, 1.786, -7.795], [-7.778, 4.492, -7.778], [-3.111, 5.377, -7.173], [-7.759, 2.683, -7.175], [-4.657, 2.691, -7.162], [-1.552, 2.691, -7.158], [-6.21, 0.0, -7.157], [-0.006, -0.001, -7.146], [-6.212, 5.378, -5.283], [-7.766, 2.686, -5.295], [-3.105, 5.379, -5.295], [-4.656, 2.688, -5.286], [-0.004, -0.0, -5.279], [-1.552, 2.691, -5.287], [-7.765, 4.48, -4.666], [0.001, 1.794, -4.664], [-4.658, 4.482, -4.666], [-6.212, 1.792, -4.667], [-1.556, 4.483, -4.663], [-3.106, 1.792, -4.666], [-7.765, 4.483, -2.781], [0.0, 1.793, -2.781], [-4.659, 4.483, -2.781], [-6.212, 1.793, -2.781], [-1.553, 4.483, -2.781], [-3.106, 1.793, -2.781], [-6.212, 5.38, -2.193], [-7.765, 2.69, -2.193], [-3.106, 5.38, -2.193], [-4.659, 2.69, -2.193], [0.0, 0.0, -2.193], [-1.553, 2.69, -2.193], [-6.212, 5.38, -0.294], [-7.765, 2.69, -0.294], [-3.106, 5.38, -0.294], [-4.659, 2.69, -0.294], [0.0, 0.0, -0.294], [-1.553, 2.69, -0.294], [-7.765, 4.483, 0.294], [0.0, 1.793, 0.294], [-4.659, 4.483, 0.294], [-6.212, 1.793, 0.294], [-1.553, 4.483, 0.294], [-3.106, 1.793, 0.294], [-7.765, 4.483, 2.193], [0.0, 1.793, 2.193], [-4.659, 4.483, 2.193], [-6.212, 1.793, 2.193], [-1.553, 4.483, 2.193], [-3.106, 1.793, 2.193], [-6.212, 5.38, 2.781], [-7.765, 2.69, 2.781], [-3.106, 5.38, 2.781], [-4.659, 2.69, 2.781], [0.0, 0.0, 2.781], [-1.553, 2.69, 2.781], [-6.209, 5.381, 4.692], [-7.762, 2.686, 4.688], [-3.109, 5.382, 4.694], [-4.657, 2.692, 4.692], [-0.002, -0.001, 4.686], [-1.556, 2.691, 4.684], [-7.766, 4.481, 5.254], [-0.006, 1.795, 5.256], [-4.658, 4.483, 5.27], [-6.207, 1.795, 5.264], [-1.556, 4.482, 5.263], [-3.104, 1.797, 5.268], [-7.767, 4.478, 7.16], [-0.011, 1.798, 7.162], [-6.197, 1.792, 7.187], [-1.56, 4.484, 7.175], [-4.657, 4.482, 7.199], [-3.102, 1.803, 7.189], [-7.772, 2.68, 7.72], [-0.002, 5.385, 7.723], [-6.225, 5.372, 7.729], [-4.648, 2.692, 7.759], [-3.1, 0.012, 7.746], [-1.548, 2.7, 7.762], [-9.308, 5.378, 9.614], [-7.766, 2.653, 9.623], [-6.246, 5.357, 9.656], [-4.638, 2.69, 9.736], [-3.109, 0.032, 9.672], [-1.546, 2.711, 9.704], [-7.797, 4.424, 10.213], [-3.073, 1.804, 10.277], [-6.224, 1.766, 10.217], [-1.522, 4.537, 10.275], [-4.679, 4.513, 10.235], [-9.304, 1.77, 10.322], [-3.136, 1.825, 12.301], [-6.492, 5.295, 12.462], [-6.978, 2.568, 12.633], [-4.717, 2.96, 12.452], [-8.908, 4.483, 12.752], [-1.916, 3.37, 12.714], [-1.666, 0.632, 12.754], [-4.146, 0.126, 12.715], [-8.948, 1.78, 13.01], [-3.205, 4.58, 14.727], [-5.509, 1.34, 14.729], [-5.526, 4.026, 14.716], [-7.816, 3.423, 14.895], [-3.225, 1.912, 14.632], [-0.861, 2.644, 14.887], [-7.765, 0.691, 14.891], [-0.819, 5.304, 14.878], [-4.376, 2.972, 16.887], [-4.345, 0.304, 16.89], [-6.652, 5.042, 16.96], [-9.02, 4.368, 16.998], [-2.074, 3.63, 16.911], [-6.668, 2.351, 16.967], [-9.02, 1.673, 17.013], [-2.056, 0.954, 16.931], [-5.521, 4.001, 19.099], [-5.516, 1.316, 19.099], [-7.85, 0.658, 19.125], [-0.878, -0.026, 19.098], [-3.209, 4.673, 19.069], [-7.851, 3.346, 19.124], [-0.877, 2.664, 19.097], [-3.206, 1.984, 19.077], [-6.684, 5.002, 21.273], [-6.693, 2.316, 21.288], [-9.022, 1.66, 21.239], [-2.039, 0.998, 21.232], [-4.371, 0.299, 21.26], [-9.018, 4.353, 21.25], [-2.04, 3.688, 21.237], [-4.365, 2.987, 21.259]]}, "structure_relaxed_in_r2scan": {"lattice_angstrom": [[0.0, 5.38, 0.0], [-9.318, 0.0, 0.0], [-3.458, 1.497, 37.757]], "species": ["V", "V", "V", "V", "V", "V", "V", "V", "V", "V", "V", "V", "V", "V", "V", "V", "N", "N", "N", "N", "N", "N", "Al", "Al", "Al", "Al", "Al", "Al", "N", "N", "N", "N", "N", "N", "Al", "Al", "Al", "Al", "Al", "Al", "N", "N", "N", "N", "N", "N", "Al", "Al", "Al", "Al", "Al", "Al", "N", "N", "N", "N", "N", "N", "Al", "Al", "Al", "Al", "Al", "Al", "N", "N", "N", "N", "N", "N", "Al", "Al", "Al", "Al", "Al", "Al", "N", "N", "N", "N", "N", "N", "Al", "Al", "Al", "Al", "Al", "Al", "N", "N", "N", "N", "N", "N", "Al", "Al", "Al", "Al", "Al", "Al", "N", "N", "N", "N", "N", "N", "Al", "Al", "Al", "Al", "Al", "Al", "N", "N", "N", "N", "N", "N", "Al", "Al", "Al", "Al", "Al", "Al", "N", "V", "V", "V", "V", "V", "V", "V", "V", "V", "V", "V", "V", "V", "V", "V", "V", "V", "V", "V", "V", "V", "V", "V", "V", "V", "V", "V", "V", "V", "V", "V", "V", "V", "V", "V", "V", "V", "V", "V", "V"], "cartesian_positions_angstrom": [[-6.697, 3.919, -14.287], [-6.709, 1.229, -14.321], [-4.384, 4.526, -14.233], [-9.052, 3.228, -14.234], [-4.38, 1.853, -14.252], [-9.054, 0.55, -14.258], [-2.069, 5.153, -14.193], [-2.058, 2.477, -14.208], [-5.689, 0.31, -12.232], [-5.475, 2.833, -12.256], [-3.288, 0.616, -12.206], [-7.929, 5.072, -12.256], [-0.789, 4.11, -12.176], [-7.792, 2.336, -12.066], [-0.912, 1.474, -12.108], [-3.085, 3.365, -11.955], [-0.022, -0.001, -10.404], [-1.53, 2.733, -10.359], [-4.619, 2.722, -10.284], [-6.244, 5.342, -10.239], [-3.126, 5.369, -10.233], [-7.755, 2.675, -10.122], [-4.688, 4.485, -9.66], [-6.177, 1.768, -9.695], [-1.561, 4.514, -9.655], [-3.095, 1.796, -9.671], [-9.309, 1.796, -9.649], [-7.78, 4.467, -9.629], [-1.548, 4.482, -7.771], [-3.092, 1.8, -7.779], [-0.015, 1.778, -7.766], [-4.661, 4.483, -7.756], [-6.191, 1.79, -7.771], [-7.781, 4.494, -7.745], [-3.111, 5.382, -7.177], [-7.755, 2.682, -7.193], [-4.654, 2.691, -7.172], [-1.552, 2.691, -7.162], [-6.21, 0.005, -7.168], [-0.006, -0.002, -7.146], [-6.213, 5.379, -5.271], [-7.765, 2.686, -5.286], [-3.103, 5.382, -5.279], [-4.653, 2.689, -5.274], [-0.003, 0.0, -5.262], [-1.552, 2.693, -5.272], [-7.763, 4.478, -4.679], [0.003, 1.795, -4.675], [-4.659, 4.483, -4.68], [-6.21, 1.794, -4.68], [-1.556, 4.485, -4.672], [-3.105, 1.793, -4.675], [-7.765, 4.483, -2.781], [0.0, 1.793, -2.781], [-4.659, 4.483, -2.781], [-6.212, 1.793, -2.781], [-1.553, 4.483, -2.781], [-3.106, 1.793, -2.781], [-6.212, 5.38, -2.193], [-7.765, 2.69, -2.193], [-3.106, 5.38, -2.193], [-4.659, 2.69, -2.193], [0.0, 0.0, -2.193], [-1.553, 2.69, -2.193], [-6.212, 5.38, -0.294], [-7.765, 2.69, -0.294], [-3.106, 5.38, -0.294], [-4.659, 2.69, -0.294], [0.0, 0.0, -0.294], [-1.553, 2.69, -0.294], [-7.765, 4.483, 0.294], [0.0, 1.793, 0.294], [-4.659, 4.483, 0.294], [-6.212, 1.793, 0.294], [-1.553, 4.483, 0.294], [-3.106, 1.793, 0.294], [-7.765, 4.483, 2.193], [0.0, 1.793, 2.193], [-4.659, 4.483, 2.193], [-6.212, 1.793, 2.193], [-1.553, 4.483, 2.193], [-3.106, 1.793, 2.193], [-6.212, 5.38, 2.781], [-7.765, 2.69, 2.781], [-3.106, 5.38, 2.781], [-4.659, 2.69, 2.781], [0.0, 0.0, 2.781], [-1.553, 2.69, 2.781], [-6.21, 5.377, 4.677], [-7.766, 2.685, 4.675], [-3.108, 5.382, 4.681], [-4.657, 2.69, 4.678], [-0.005, -0.002, 4.676], [-1.558, 2.69, 4.676], [-7.767, 4.48, 5.265], [-0.007, 1.793, 5.271], [-4.657, 4.481, 5.281], [-6.208, 1.792, 5.271], [-1.559, 4.481, 5.28], [-3.107, 1.794, 5.284], [-7.766, 4.475, 7.153], [-0.013, 1.793, 7.163], [-6.204, 1.792, 7.168], [-1.564, 4.481, 7.178], [-4.658, 4.477, 7.185], [-3.107, 1.796, 7.188], [-7.77, 2.678, 7.75], [0.0, 5.376, 7.753], [-6.221, 5.375, 7.751], [-4.66, 2.687, 7.788], [-3.11, 0.004, 7.786], [-1.552, 2.694, 7.792], [-9.303, 5.368, 9.631], [-7.765, 2.658, 9.63], [-6.224, 5.366, 9.641], [-4.652, 2.682, 9.718], [-3.116, 0.025, 9.699], [-1.555, 2.7, 9.709], [-7.759, 4.435, 10.261], [-3.093, 1.809, 10.3], [-6.23, 1.76, 10.296], [-1.524, 4.52, 10.312], [-4.695, 4.492, 10.294], [-9.3, 1.771, 10.34], [-3.114, 1.845, 12.345], [-6.58, 5.22, 12.73], [-6.912, 2.536, 12.82], [-4.639, 3.023, 12.658], [-8.909, 4.388, 12.826], [-1.928, 3.425, 12.837], [-1.624, 0.686, 12.804], [-4.166, 0.178, 12.806], [-8.85, 1.708, 13.046], [-3.184, 4.604, 14.815], [-5.485, 1.334, 14.863], [-5.502, 4.041, 14.876], [-7.82, 3.423, 14.995], [-3.214, 1.928, 14.756], [-0.834, 2.66, 14.951], [-7.741, 0.69, 15.021], [-0.797, 5.321, 14.953], [-4.343, 2.993, 17.018], [-4.311, 0.313, 17.013], [-6.627, 5.067, 17.054], [-9.02, 4.371, 17.071], [-2.072, 3.64, 17.002], [-6.631, 2.386, 17.066], [-9.03, 1.679, 17.092], [-2.059, 0.956, 17.011], [-5.507, 4.028, 19.196], [-5.497, 1.34, 19.212], [-7.832, 0.676, 19.187], [-0.867, -0.019, 19.176], [-3.194, 4.675, 19.182], [-7.855, 3.368, 19.205], [-0.871, 2.675, 19.172], [-3.196, 1.986, 19.188], [-6.685, 5.016, 21.368], [-6.681, 2.334, 21.389], [-8.987, 1.686, 21.306], [-2.013, 1.008, 21.346], [-4.388, 0.316, 21.381], [-8.997, 4.384, 21.33], [-2.025, 3.703, 21.35], [-4.361, 3.008, 21.377]]}}, {"contact_face": "(211)", "contact_strains_percent": [4.2, -1.8], "area_angstrom2": 66.8, "formula": "Al72N72V64", "electron_barrier_eV": 2.4, "hole_barrier_eV": 3.21, "interface_energy_J_per_m2": 2.54, "rough_electron_barrier_at_the_opposite_face_eV": 2.05, "k_mesh": [6, 2, 1], "largest_force_eV_per_angstrom": 0.077, "relaxation_settled": true, "thickest_mixed_layer_angstrom": 0.0, "contact_atoms": 64, "contact_atoms_over_3.6_angstrom_from_the_semiconductors": 42, "structure_from_the_learned_potential": {"lattice_angstrom": [[4.659, 2.69, 0.0], [-6.212, 10.759, 0.0], [1.678, -3.201, 35.593]], "species": ["V", "V", "V", "V", "V", "V", "V", "V", "V", "V", "V", "V", "V", "V", "V", "V", "N", "N", "N", "N", "N", "N", "N", "N", "Al", "Al", "Al", "Al", "Al", "Al", "Al", "Al", "N", "N", "N", "N", "N", "N", "N", "N", "Al", "Al", "Al", "Al", "Al", "Al", "Al", "Al", "N", "N", "N", "N", "N", "N", "N", "N", "Al", "Al", "Al", "Al", "Al", "Al", "Al", "Al", "N", "N", "N", "N", "N", "N", "N", "N", "Al", "Al", "Al", "Al", "Al", "Al", "Al", "Al", "N", "N", "N", "N", "N", "N", "N", "N", "Al", "Al", "Al", "Al", "Al", "Al", "Al", "Al", "N", "N", "N", "N", "N", "N", "N", "N", "Al", "Al", "Al", "Al", "Al", "Al", "Al", "Al", "N", "N", "N", "N", "N", "N", "N", "N", "Al", "Al", "Al", "Al", "Al", "Al", "Al", "Al", "N", "N", "N", "N", "N", "N", "N", "N", "Al", "Al", "Al", "Al", "Al", "Al", "Al", "Al", "N", "N", "N", "N", "N", "N", "N", "N", "Al", "Al", "Al", "Al", "Al", "Al", "Al", "Al", "V", "V", "V", "V", "V", "V", "V", "V", "V", "V", "V", "V", "V", "V", "V", "V", "V", "V", "V", "V", "V", "V", "V", "V", "V", "V", "V", "V", "V", "V", "V", "V", "V", "V", "V", "V", "V", "V", "V", "V", "V", "V", "V", "V", "V", "V", "V", "V"], "cartesian_positions_angstrom": [[-0.044, 6.712, -13.855], [-0.418, 1.988, -13.85], [-4.311, 9.233, -13.854], [-1.916, 10.468, -13.862], [-2.396, 5.53, -13.767], [2.038, 3.228, -13.771], [-1.502, 13.017, -12.528], [0.206, 4.701, -12.474], [2.613, 5.901, -12.477], [-1.899, 8.326, -12.526], [0.305, 10.264, -12.299], [-3.37, 11.253, -12.292], [1.025, 1.805, -11.965], [0.539, 8.017, -11.958], [-1.633, 6.177, -11.626], [2.982, 3.56, -11.627], [-4.62, 8.076, -10.352], [-3.074, 10.782, -10.348], [-0.002, 0.116, -10.39], [-1.451, 8.006, -10.386], [3.049, 5.327, -10.308], [-0.073, 5.355, -10.306], [1.556, 2.72, -10.195], [-3.077, 5.363, -10.188], [-4.646, 9.886, -9.791], [-1.522, 9.856, -9.787], [-3.075, 12.53, -9.657], [-3.107, 7.208, -9.656], [1.465, 4.518, -9.631], [-1.566, 4.386, -9.628], [-0.032, 1.851, -9.566], [0.034, 7.112, -9.557], [-4.663, 9.873, -7.873], [-1.545, 9.851, -7.871], [-3.088, 12.555, -7.798], [-3.094, 7.185, -7.796], [-1.554, 4.46, -7.763], [1.534, 4.492, -7.764], [-0.01, 1.797, -7.739], [0.0, 7.16, -7.733], [-3.1, 10.745, -7.213], [-0.008, 10.77, -7.212], [-6.195, 10.746, -7.166], [1.565, 2.691, -7.158], [-1.556, 8.088, -7.163], [-3.097, 5.389, -7.156], [3.087, 5.373, -7.122], [-0.014, 5.364, -7.121], [0.007, -0.008, -5.288], [-1.556, 2.685, -5.259], [-3.106, 5.385, -5.281], [-0.005, 10.763, -5.316], [1.558, 2.685, -5.282], [-0.005, 5.377, -5.258], [-1.556, 8.078, -5.286], [-3.105, 10.751, -5.316], [-3.102, 12.544, -4.675], [1.55, 4.476, -4.656], [-0.003, 7.178, -4.666], [-1.553, 9.868, -4.674], [0.004, 1.787, -4.666], [-1.559, 4.482, -4.656], [-3.111, 7.18, -4.674], [-4.653, 9.859, -4.675], [-3.106, 12.552, -2.781], [1.553, 4.483, -2.781], [0.0, 7.173, -2.781], [-1.553, 9.863, -2.781], [0.0, 1.793, -2.781], [-1.553, 4.483, -2.781], [-3.106, 7.173, -2.781], [-4.659, 9.863, -2.781], [0.0, 0.0, -2.193], [-1.553, 2.69, -2.193], [-3.106, 5.38, -2.193], [0.0, 10.759, -2.193], [1.553, 2.69, -2.193], [0.0, 5.38, -2.193], [-1.553, 8.069, -2.193], [-3.106, 10.759, -2.193], [0.0, 0.0, -0.294], [-1.553, 2.69, -0.294], [-3.106, 5.38, -0.294], [0.0, 10.759, -0.294], [1.553, 2.69, -0.294], [0.0, 5.38, -0.294], [-1.553, 8.069, -0.294], [-3.106, 10.759, -0.294], [-3.106, 12.552, 0.294], [1.553, 4.483, 0.294], [0.0, 7.173, 0.294], [-1.553, 9.863, 0.294], [0.0, 1.793, 0.294], [-1.553, 4.483, 0.294], [-3.106, 7.173, 0.294], [-4.659, 9.863, 0.294], [-3.106, 12.552, 2.193], [1.553, 4.483, 2.193], [0.0, 7.173, 2.193], [-1.553, 9.863, 2.193], [0.0, 1.793, 2.193], [-1.553, 4.483, 2.193], [-3.106, 7.173, 2.193], [-4.659, 9.863, 2.193], [0.0, 0.0, 2.781], [-1.553, 2.69, 2.781], [-3.106, 5.38, 2.781], [0.0, 10.759, 2.781], [1.553, 2.69, 2.781], [0.0, 5.38, 2.781], [-1.553, 8.069, 2.781], [-3.106, 10.759, 2.781], [0.002, -0.0, 4.706], [-1.552, 2.689, 4.687], [-3.108, 5.38, 4.682], [-0.001, 10.759, 4.693], [1.551, 2.692, 4.686], [0.001, 5.382, 4.706], [-1.554, 8.069, 4.694], [-3.106, 10.757, 4.682], [-3.115, 12.545, 5.251], [1.561, 4.48, 5.261], [0.004, 7.184, 5.267], [-1.557, 9.865, 5.258], [0.001, 1.802, 5.261], [-1.564, 4.481, 5.252], [-3.107, 7.168, 5.258], [-4.648, 9.861, 5.267], [-1.562, 9.87, 7.172], [-3.106, 7.162, 7.172], [-3.124, 12.538, 7.162], [-1.575, 4.476, 7.164], [-4.639, 9.862, 7.197], [0.01, 7.191, 7.198], [0.003, 1.812, 7.187], [1.569, 4.478, 7.187], [-1.57, 13.442, 7.668], [-0.016, 5.371, 7.672], [-1.571, 8.078, 7.726], [-0.001, 10.74, 7.728], [1.567, 2.69, 7.756], [-1.548, 2.703, 7.756], [-3.086, 10.771, 7.775], [-3.087, 5.394, 7.78], [-1.584, 13.422, 9.542], [-0.04, 5.369, 9.547], [-1.573, 8.064, 9.631], [-0.013, 10.751, 9.64], [1.566, 2.705, 9.719], [-1.535, 2.694, 9.72], [-3.082, 10.774, 9.752], [-3.084, 5.394, 9.759], [-4.692, 9.882, 10.049], [-0.009, 7.14, 10.053], [0.04, 1.705, 10.142], [1.495, 4.564, 10.147], [-1.485, 9.803, 10.337], [-3.12, 7.265, 10.355], [3.164, 1.853, 10.392], [-1.472, 4.502, 10.394], [1.217, 2.99, 12.138], [-3.206, 10.562, 12.162], [1.341, 8.06, 12.168], [3.202, 4.91, 12.142], [-0.776, 11.619, 12.377], [-1.163, 6.905, 12.404], [-3.062, 8.117, 13.297], [-0.697, 9.394, 13.3], [3.422, 2.283, 13.242], [-0.958, 4.481, 13.256], [1.058, 0.894, 13.252], [1.322, 5.822, 13.265], [-0.658, 2.27, 14.484], [1.65, 3.657, 14.484], [-2.494, 10.796, 14.526], [-2.753, 5.866, 14.54], [-4.838, 9.465, 14.521], [-0.421, 7.191, 14.539], [1.91, 1.409, 15.735], [-2.245, 8.559, 15.783], [-0.156, 4.951, 15.762], [4.216, 2.745, 15.742], [0.095, 9.899, 15.778], [2.187, 6.314, 15.758], [-4.056, 9.909, 16.944], [-1.983, 6.307, 16.98], [0.089, 2.739, 16.946], [-1.734, 11.242, 16.965], [0.355, 7.662, 16.965], [2.419, 4.085, 16.94], [-3.783, 7.687, 18.2], [-1.709, 4.082, 18.193], [0.343, 0.496, 18.147], [-1.458, 9.015, 18.201], [0.631, 5.433, 18.191], [2.672, 1.842, 18.149], [1.162, 8.134, 19.384], [3.186, 4.537, 19.408], [-0.962, 11.717, 19.373], [-1.175, 6.8, 19.383], [0.866, 3.175, 19.371], [-3.282, 10.354, 19.412], [1.451, 5.874, 20.728], [3.475, 2.299, 20.581], [-0.631, 9.492, 20.608], [-0.901, 4.586, 20.606], [1.132, 0.977, 20.579], [-2.999, 8.192, 20.735]]}, "structure_relaxed_in_r2scan": {"lattice_angstrom": [[4.659, 2.69, 0.0], [-6.212, 10.759, 0.0], [1.633, -3.243, 35.467]], "species": ["V", "V", "V", "V", "V", "V", "V", "V", "V", "V", "V", "V", "V", "V", "V", "V", "N", "N", "N", "N", "N", "N", "N", "N", "Al", "Al", "Al", "Al", "Al", "Al", "Al", "Al", "N", "N", "N", "N", "N", "N", "N", "N", "Al", "Al", "Al", "Al", "Al", "Al", "Al", "Al", "N", "N", "N", "N", "N", "N", "N", "N", "Al", "Al", "Al", "Al", "Al", "Al", "Al", "Al", "N", "N", "N", "N", "N", "N", "N", "N", "Al", "Al", "Al", "Al", "Al", "Al", "Al", "Al", "N", "N", "N", "N", "N", "N", "N", "N", "Al", "Al", "Al", "Al", "Al", "Al", "Al", "Al", "N", "N", "N", "N", "N", "N", "N", "N", "Al", "Al", "Al", "Al", "Al", "Al", "Al", "Al", "N", "N", "N", "N", "N", "N", "N", "N", "Al", "Al", "Al", "Al", "Al", "Al", "Al", "Al", "N", "N", "N", "N", "N", "N", "N", "N", "Al", "Al", "Al", "Al", "Al", "Al", "Al", "Al", "N", "N", "N", "N", "N", "N", "N", "N", "Al", "Al", "Al", "Al", "Al", "Al", "Al", "Al", "V", "V", "V", "V", "V", "V", "V", "V", "V", "V", "V", "V", "V", "V", "V", "V", "V", "V", "V", "V", "V", "V", "V", "V", "V", "V", "V", "V", "V", "V", "V", "V", "V", "V", "V", "V", "V", "V", "V", "V", "V", "V", "V", "V", "V", "V", "V", "V"], "cartesian_positions_angstrom": [[-0.028, 6.732, -13.827], [-0.409, 1.996, -13.825], [-4.332, 9.233, -13.844], [-1.935, 10.461, -13.84], [-2.398, 5.523, -13.778], [2.029, 3.23, -13.775], [-1.504, 13.05, -12.55], [0.217, 4.668, -12.478], [2.594, 5.916, -12.467], [-1.868, 8.309, -12.548], [0.302, 10.307, -12.291], [-3.35, 11.249, -12.292], [1.097, 1.74, -11.947], [0.513, 8.149, -11.947], [-1.618, 6.142, -11.618], [2.954, 3.591, -11.619], [-4.618, 8.095, -10.303], [-3.064, 10.781, -10.302], [0.003, 0.137, -10.362], [-1.432, 8.003, -10.362], [3.032, 5.325, -10.243], [-0.086, 5.343, -10.24], [1.553, 2.708, -10.141], [-3.089, 5.37, -10.14], [-4.644, 9.902, -9.797], [-1.512, 9.856, -9.798], [-3.067, 12.536, -9.67], [-3.099, 7.214, -9.67], [1.454, 4.512, -9.621], [-1.577, 4.382, -9.619], [-0.036, 1.864, -9.561], [0.044, 7.106, -9.561], [-4.663, 9.88, -7.841], [-1.539, 9.85, -7.841], [-3.081, 12.556, -7.771], [-3.09, 7.192, -7.771], [-1.56, 4.461, -7.722], [1.531, 4.488, -7.723], [-0.014, 1.796, -7.707], [-0.004, 7.16, -7.707], [-3.094, 10.746, -7.227], [-0.006, 10.776, -7.227], [-6.193, 10.748, -7.168], [1.567, 2.686, -7.168], [-1.553, 8.091, -7.168], [-3.102, 5.394, -7.168], [3.084, 5.372, -7.123], [-0.017, 5.364, -7.124], [0.007, -0.006, -5.272], [-1.557, 2.686, -5.242], [-3.107, 5.388, -5.268], [-0.004, 10.765, -5.305], [1.56, 2.685, -5.268], [-0.005, 5.378, -5.242], [-1.554, 8.079, -5.271], [-3.103, 10.753, -5.304], [-3.1, 12.543, -4.687], [1.55, 4.475, -4.668], [-0.002, 7.179, -4.678], [-1.551, 9.87, -4.688], [0.005, 1.788, -4.678], [-1.561, 4.484, -4.668], [-3.111, 7.182, -4.687], [-4.651, 9.86, -4.688], [-3.106, 12.552, -2.781], [1.553, 4.483, -2.781], [0.0, 7.173, -2.781], [-1.553, 9.863, -2.781], [0.0, 1.793, -2.781], [-1.553, 4.483, -2.781], [-3.106, 7.173, -2.781], [-4.659, 9.863, -2.781], [0.0, 0.0, -2.193], [-1.553, 2.69, -2.193], [-3.106, 5.38, -2.193], [0.0, 10.759, -2.193], [1.553, 2.69, -2.193], [0.0, 5.38, -2.193], [-1.553, 8.069, -2.193], [-3.106, 10.759, -2.193], [0.0, 0.0, -0.294], [-1.553, 2.69, -0.294], [-3.106, 5.38, -0.294], [0.0, 10.759, -0.294], [1.553, 2.69, -0.294], [0.0, 5.38, -0.294], [-1.553, 8.069, -0.294], [-3.106, 10.759, -0.294], [-3.106, 12.552, 0.294], [1.553, 4.483, 0.294], [0.0, 7.173, 0.294], [-1.553, 9.863, 0.294], [0.0, 1.793, 0.294], [-1.553, 4.483, 0.294], [-3.106, 7.173, 0.294], [-4.659, 9.863, 0.294], [-3.106, 12.552, 2.193], [1.553, 4.483, 2.193], [0.0, 7.173, 2.193], [-1.553, 9.863, 2.193], [0.0, 1.793, 2.193], [-1.553, 4.483, 2.193], [-3.106, 7.173, 2.193], [-4.659, 9.863, 2.193], [0.0, 0.0, 2.781], [-1.553, 2.69, 2.781], [-3.106, 5.38, 2.781], [0.0, 10.759, 2.781], [1.553, 2.69, 2.781], [0.0, 5.38, 2.781], [-1.553, 8.069, 2.781], [-3.106, 10.759, 2.781], [0.001, 0.0, 4.693], [-1.553, 2.691, 4.679], [-3.104, 5.379, 4.668], [0.003, 10.759, 4.681], [1.553, 2.691, 4.678], [-0.001, 5.381, 4.694], [-1.552, 8.072, 4.681], [-3.106, 10.762, 4.668], [-3.113, 12.544, 5.271], [1.559, 4.481, 5.274], [0.007, 7.185, 5.275], [-1.559, 9.87, 5.267], [0.0, 1.802, 5.273], [-1.565, 4.482, 5.274], [-3.103, 7.164, 5.268], [-4.645, 9.863, 5.273], [-1.564, 9.879, 7.159], [-3.099, 7.154, 7.161], [-3.122, 12.538, 7.171], [-1.576, 4.478, 7.176], [-4.633, 9.864, 7.173], [0.013, 7.196, 7.176], [0.004, 1.808, 7.179], [1.565, 4.482, 7.179], [-1.557, 13.435, 7.697], [-0.016, 5.385, 7.702], [-1.564, 8.084, 7.738], [0.007, 10.744, 7.737], [1.564, 2.693, 7.783], [-1.547, 2.698, 7.786], [-3.09, 10.764, 7.825], [-3.096, 5.392, 7.834], [-1.555, 13.42, 9.548], [-0.029, 5.394, 9.554], [-1.564, 8.099, 9.604], [0.021, 10.74, 9.605], [1.559, 2.717, 9.715], [-1.529, 2.68, 9.718], [-3.088, 10.768, 9.786], [-3.095, 5.39, 9.8], [-4.691, 9.841, 10.161], [-0.047, 7.157, 10.177], [0.058, 1.696, 10.177], [1.493, 4.581, 10.184], [-1.444, 9.823, 10.364], [-3.086, 7.292, 10.379], [3.175, 1.874, 10.416], [-1.45, 4.5, 10.421], [1.202, 2.992, 12.161], [-3.191, 10.6, 12.195], [1.379, 8.066, 12.202], [3.205, 4.909, 12.155], [-0.8, 11.701, 12.536], [-1.114, 6.859, 12.57], [-3.116, 8.081, 13.285], [-0.736, 9.362, 13.286], [3.369, 2.277, 13.23], [-0.991, 4.432, 13.235], [1.054, 0.885, 13.314], [1.304, 5.817, 13.307], [-0.646, 2.276, 14.493], [1.663, 3.658, 14.48], [-2.483, 10.78, 14.573], [-2.756, 5.864, 14.603], [-4.805, 9.465, 14.588], [-0.399, 7.208, 14.627], [1.916, 1.404, 15.742], [-2.249, 8.562, 15.815], [-0.154, 4.922, 15.747], [4.2, 2.753, 15.734], [0.1, 9.884, 15.793], [2.189, 6.302, 15.768], [-4.049, 9.892, 16.931], [-1.977, 6.304, 16.97], [0.085, 2.729, 16.919], [-1.728, 11.225, 16.943], [0.357, 7.653, 16.958], [2.41, 4.09, 16.909], [-3.798, 7.681, 18.146], [-1.699, 4.075, 18.143], [0.336, 0.486, 18.094], [-1.454, 9.009, 18.165], [0.633, 5.404, 18.135], [2.663, 1.836, 18.085], [1.149, 8.112, 19.309], [3.166, 4.518, 19.358], [-0.981, 11.702, 19.288], [-1.185, 6.777, 19.295], [0.856, 3.147, 19.301], [-3.31, 10.346, 19.367], [1.427, 5.858, 20.674], [3.458, 2.265, 20.468], [-0.665, 9.469, 20.51], [-0.922, 4.555, 20.505], [1.1, 0.962, 20.472], [-3.021, 8.164, 20.675]]}}], "notes_on_the_results": {"notes": ["the search could add or remove atoms at the chemical potentials given, as if from a reservoir, and the interface energy includes what that gained; had the two crystals been their only source, with pure elements left over, the same cells would give 2.33 J/m², or less if those elements reacted in turn"]}, "run_times": ["structure search with the learned potential PET-MAD, 5 runs (132 to 222 atoms): 572 to 1,191 s each on 16 vCPUs (AMD EPYC, Intel Xeon).", "r²SCAN relaxation in our DFT code, 4 runs (132 to 222 atoms): 242 to 584 s each on 16 vCPUs (AMD EPYC, Intel Xeon).", "r²SCAN single point in our DFT code (222 atoms): 2,618 s on 16 vCPUs (AMD EPYC).", "r²SCAN single point in our DFT code, 3 runs (132 to 208 atoms): 116 to 205 s each on 16 vCPUs (AMD EPYC, Intel Xeon)."]}